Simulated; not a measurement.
{"formula": "Cs2UTeI5", "space_group": "I4mm", "property": "electric field gradients and quadrupole couplings", "method": {"name": "r²SCAN+U (U = 1 eV on uranium)", "program": "dft", "known_error": "In our tests on 74 crystals, none a known magnet or with a U, 83 quadrupole couplings lay typically 10% from the measured ones, but small ones can be far off, and in four salts with nearly degenerate d orbitals Fe's Mössbauer splittings were mostly 1.6 to 3 times too large."}, "notes": ["The gradients are for atoms at rest. Vzz is the tensor's principal value of largest size. A coupling is the size of eQVzz/h, for the isotope's tabulated quadrupole moment Q (Stone, IAEA, INDC(NDS)-0833, 2021). A site's number counts its element's sites in the structure's order.", "Spin–orbit coupling is left out, which can move the gradients at and beside U, Te and I. In our tests it moved some heavy elements' by next to nothing, and Bi's in Bi₂Se₃ by over half.", "The gradients are those of the magnetic state, whose order, uneven filling of the orbitals or slight distortion can give a site a gradient or an asymmetry that the structure's symmetry forbids. Where it makes a site's atoms differ, the largest is given. An NQR line leaves out the hyperfine field of that order, which would split it.", "The remaining notes are on the crystal's structure and ground state.", "The ground state's moments on uranium are the spins alone, without the orbital moments that spin–orbit coupling brings. The real moments on uranium, and their order, may be quite different, or they may vanish.", "The ground state's band edges weren't searched for again with spin–orbit coupling, so its gap with that may be too wide. The ground state's two gaps alone don't show whether spin–orbit coupling has inverted the bands.", "In our tests on UO₂, CeO₂ and CeF₃, the gap in r²SCAN+U was about 1 to 3 eV too narrow (against the measured gaps in Chen and Kaltsoyannis, J. Phys. Chem. C 126, 11426, 2022; Lukens et al., Chemical Science, 2023; and Itoh et al., Journal of Luminescence, 2009).", "With spin–orbit coupling a gap in r²SCAN+U is usually too narrow, unless the bands are inverted, so it needn't be nearer the real one than the gap without.", "r²SCAN+U can choose the wrong magnetic order, or give one to a crystal that really has none."], "caution": "The crystal's structure or ground state is in some doubt; see the notes after the results.", "structure": {"cell": {"a": 8.464, "c": 11.877}, "sites": [["Cs", "4b", 0, 0.5, 0], ["U", "2a", 0, 0, 0.242], ["Te", "2a", 0, 0, 0.0041], ["I", "2a", 0, 0, 0.495], ["I", "8c", 0.2509, 0.2509, 0.2497]], "relaxed_in": "r²SCAN+U (U = 1 eV on uranium)", "starting_structure": "a calculated one from the Alexandria database"}, "values": {"sites": {"Cs": {"Vzz_1e21_V_per_m2": -1.55, "asymmetry": 0.08, "isotope": "133Cs", "quadrupole_coupling_size_MHz": 0.129, "highest_NQR_line_MHz": 0.028}, "U": {"Vzz_1e21_V_per_m2": null}, "Te": {"Vzz_1e21_V_per_m2": 4.14, "asymmetry": 0.0}, "I1": {"Vzz_1e21_V_per_m2": 19.7, "asymmetry": 0.0, "Vzz_axis": "along c (towards a neighbouring U)", "isotope": "127I", "quadrupole_coupling_size_MHz": 327, "highest_NQR_line_MHz": 98.1}, "I2": {"Vzz_1e21_V_per_m2": 14.2, "asymmetry": 0.19, "Vzz_axis": "towards a neighbouring U", "isotope": "127I", "quadrupole_coupling_size_MHz": 236, "highest_NQR_line_MHz": 70.3}}}, "ground_state": {"method": "r²SCAN+U", "program": "dft", "energy_above_hull_meV_per_atom": 126, "magnetic_order": "antiferromagnetic"}, "notes_on_the_results": {"notes": ["In 10²¹ V/m², Vzz comes out as −8.04 (asymmetry 0.00) at U. That isn't given as a value, since the f shell may be partly filled, and this calculation can't be relied on for which of its orbitals are filled.", "By Löwdin's projections, I1's p orbital along the axis of Vzz holds 1.62 electrons, and the two across it 1.79 each on average; I2's p orbital along the axis of Vzz holds 1.65 electrons, and the two across it 1.79 each on average. These counts move charge from anions to cations, so they compare only between sites with like neighbours, and to about 0.03 electron. In our tests an imbalance of under 0.2 electron followed the gradient poorly.", "The remaining notes are on the crystal's structure and ground state.", "The electrons with a U may settle in several states, and this is the lowest that a search found in this cell."]}, "run_times": {"this_property": ["r²SCAN+U single point with electric field gradients (18 atoms, 64 k-points, spin-polarised): 74 s on 16 vCPUs (Intel Xeon).", "r²SCAN+U single point (18 atoms, 64 k-points, spin-polarised): 62 s on 16 vCPUs (AMD EPYC).", "Together these used 36 vCPU-minutes."]}}